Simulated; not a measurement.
{"formula": "Cs8AuBr3", "space_group": "R-3m", "property": "Bader charges", "method": {"name": "r²SCAN+rVV10, with Bader's analysis of the density", "program": "our DFT code", "known_error": "In our tests on over 100 crystals, our DFT code's and VASP's mean charges of an element differed by 0.01 e in the median, and by about 0.3 e at most, in perchlorates, where our DFT code's match a calculation with all the electrons."}, "notes": ["A Bader charge is not an oxidation state: in a salt it's usually smaller, and in an alloy it also counts how the atoms share the space.", "Our own script averages the atoms' charges, and gives any maximum of the density on a bond between two like atoms of a non-metal or metalloid to those atoms.", "Electrons between the atoms, as in an electride, count as an atom's unless the density has a maximum there.", "The values leave out spin–orbit coupling."], "structure": {"cell": {"a": 10.256, "c": 26.919}, "sites": [["Cs", "6c", 0, 0, 0.2554], ["Cs", "18h", 0.1657, 0.8343, 0.0771], ["Au", "3a", 0, 0, 0], ["Br", "9e", 0.5, 0, 0]], "relaxed_in": "r²SCAN+rVV10", "starting_structure": "a calculated one from the Alexandria database"}, "values": {"mean_charges_e": {"Cs": 0.54, "Au": -0.99, "Br": -0.88}, "mean_basin_volumes_Å3": {"Cs": 66.9, "Au": 57.1, "Br": 51.3}, "electrons_outside_the_atoms_per_formula_unit": 0.69}, "ground_state": {"method": "r²SCAN+rVV10", "program": "our DFT code", "energy_above_hull_meV_per_atom": 65, "magnetic_order": "none"}, "notes_on_the_results": {"notes": ["The density has maxima away from the nuclei, whose 0.69 electrons per formula unit belong to no atom.", "The basins leave out 9% of the cell, where the density is under 0.001 electrons per bohr³ or belongs to no atom.", "The remaining notes are on the crystal's structure and ground state.", "The crystal's relaxation began in space group C2/m with 12 atoms in the primitive cell, and ended within 0.03 Å of the higher symmetry of space group R-3m."]}, "run_times": {"this_property": ["Our DFT code, r²SCAN+rVV10 single point with Bader charges (12 atoms, 5×5×5 k-mesh): 46 s on 16 vCPUs (Intel Xeon)."]}}